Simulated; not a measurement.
{"formula": "Cs2NaSmCl6", "space_group": "Fm-3m", "property": "refractive index and optical absorption", "method": {"name": "r²SCAN+rVV10 by independent particles, moved to HSE06's gap, without excitons, local fields, phonons or spin–orbit coupling", "program": "our DFT code"}, "notes": ["The 4f electrons of Sm are held in the core, so every transition from or to them is missing, and the real crystal can absorb light below these onsets.", "The onsets rest on HSE06's gap, which is too narrow in such halides, and leave out excitons, which lower a real edge and so take back part of that error. In our tests on five, that gap lay from 1.5 eV under the measured edge of absorption to 0.3 above it.", "The remaining notes are on the crystal's structure and ground state.", "Sm is calculated as trivalent, with its 4f electrons held in the core, so their moment and levels are left out. Its PAW file is pslibrary's, regenerated with an added f projector that was set by agreement with VASP.", "The gap in r²SCAN+rVV10 is usually too narrow, but the 4f levels that are left out, above all Pr's and Tb's, can really lie inside a wide gap, and make the real one narrower still."], "values": {"refractive_index_at_long_wavelengths": 1.67, "electronic_permittivity": 2.81, "refractive_index_at_589_nm": 1.7, "abbe_number": 44, "onset_of_direct_absorption_at_1_per_μm_eV": 6.56, "onset_above_band_gap_eV": 0.16, "onset_of_direct_absorption_at_10_per_μm_eV": 6.7, "direct_absorption_at_589_nm_per_μm": 0, "efficiency_of_an_ideal_solar_cell_0.5_μm_thick_by_direct_absorption_percent": 0.0}, "structure": {"cell": {"a": 10.742}, "sites": [["Cs", "8c", 0.25, 0.25, 0.25], ["Na", "4a", 0, 0, 0], ["Sm", "4b", 0.5, 0.5, 0.5], ["Cl", "24e", 0.2511, 0, 0]], "relaxed_in": "r²SCAN+rVV10", "starting_structure": "a calculated one from the Materials Project"}, "ground_state": {"method": "r²SCAN+rVV10", "program": "our DFT code", "energy_above_hull_meV_per_atom": 0, "magnetic_order_without_4f_moments": "none"}, "notes_on_the_results": {"notes": ["Every transition is moved up by 0.88 eV, which makes the least direct gap 6.40 eV, as in HSE06. That is also its band gap.", "The transition across r²SCAN+rVV10's least direct gap, at Γ, is forbidden or nearly so: its Kane energy 2|p|²/m is under 0.01 eV. The first transition at that point whose mean Kane energy is 1 eV or more lies 0.19 eV higher.", "Up to 13 eV, the mean ε₂, smoothed, has peaks of 4.2 at 7.0 eV and 4.7 at 9.6 eV."], "on_the_method": {"known_error": "We have no test with 4f electrons held in the core, and in our tests on 54 other crystals with direct gaps over 1.2 eV, it missed the refractive index measured below the gap by 3% on average."}}, "run_times": {"this_property": ["Our DFT code, HSE06 single point with band energies (10 atoms, 16 k-points, bands at 2 k-points): 24 s on 16 vCPUs (AMD EPYC).", "Our DFT code, r²SCAN+rVV10 single point with independent-particle optics, 2 runs (10 atoms, 4×4×4 k-mesh): 15 s (1 k-point for the optics, 39 empty bands) and 85 s (64 empty bands) on 4 vCPUs (AMD EPYC).", "Together these used 13 vCPU-minutes."]}}